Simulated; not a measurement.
{"formula": "Au6Zn5", "space_group": "Immm", "property": "Mössbauer parameters", "of": {"nucleus": "197Au"}, "method": {"name": "r²SCAN", "program": "dft", "known_error": "Those of linear gold(I) were 11 to 38% too small, and those of square-planar gold(III) up to 1.9 mm/s off, most of all where the measured one is near zero."}, "notes": ["Spin–orbit coupling is left out, which can move the gradients at and beside Au. In our tests it moved some heavy elements' by next to nothing, and Bi's in Bi₂Se₃ by over half."], "caution": "Some of these results are doubtful; see the notes after them.", "structure": {"cell": {"a": 4.402, "b": 6.23, "c": 13.085}, "sites": [["Au", "4g", 0, 0.2624, 0], ["Au", "8l", 0, 0.2377, 0.343], ["Zn", "2b", 0, 0.5, 0.5], ["Zn", "4i", 0, 0, 0.1668], ["Zn", "4j", 0.5, 0, 0.3278]], "relaxed_in": "r²SCAN", "starting_structure": "a calculated one from the Alexandria database"}, "values": {"sites": {"Au1": {"isomer_shift_mm_per_s": null, "quadrupole_splitting_mm_per_s": -0.87, "Vzz_1e21_V_per_m2": -8.01, "asymmetry": 0.43, "Vzz_axis": "along c"}, "Au2": {"isomer_shift_mm_per_s": null, "quadrupole_splitting_mm_per_s": 0.82, "Vzz_1e21_V_per_m2": 7.65, "asymmetry": 0.26, "Vzz_axis": "towards a neighbouring Zn"}}}, "ground_state": {"method": "r²SCAN", "program": "dft", "energy_above_hull_meV_per_atom": 21, "magnetic_order": "none"}, "notes_on_the_results": {"notes": ["The parameters are for atoms at rest. Velocities are for the γ ray of 77.3 keV. The splitting has the sign of eQVzz, for the ground level's tabulated quadrupole moment Q of +547 mb (Stone, IAEA, INDC(NDS)-0833, 2021). A site's number counts its element's sites in the structure's order.", "At Au1 the isomer shift comes out as +1.72 mm/s.", "At Au1, a coarser mesh of k-points changes the quadrupole splitting by 0.05 mm/s.", "At Au2 the isomer shift comes out as +2.20 mm/s.", "At Au2, a coarser mesh of k-points changes the quadrupole splitting by 0.08 mm/s.", "By Löwdin's projections in the DFT code, Au1's d orbitals hold 9.79 electrons, and dxy + dx²−y² − (dxz + dyz)/2 − dz² is +0.02, with z along the axis of Vzz; Au2's d orbitals hold 9.79 electrons, and dxy + dx²−y² − (dxz + dyz)/2 − dz² is −0.03, with z along the axis of Vzz. These counts move charge from anions to cations, so they compare only between sites with like neighbours, and to about 0.03 electron. A positive imbalance makes Vzz more positive, but uneven p orbitals, which aren't counted, often outweigh it.", "The isomer shift is against a source in Pt, from the density at the nucleus by a straight line that is fitted to the measured shifts of 12 sites. It misses those by nearly a fifth of their range, so the shift isn't given as a value."]}, "run_times": {"this_property": ["r²SCAN single point with electric field gradients (11 atoms, 1,080 k-points): 2.0 min on 4 vCPUs (Intel Xeon).", "r²SCAN single point with electric field gradients on a coarser k-mesh as a check (11 atoms, 480 k-points): 46 s on 4 vCPUs (Intel Xeon).", "r²SCAN single point (11 atoms, 480 k-points): 42 s on 4 vCPUs (AMD EPYC).", "Together these used 14 vCPU-minutes."]}}